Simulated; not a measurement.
{"material": "amorphous SiO₂/largely crystalline HfO₂ with an oxide layer of 50% P and 50% Zr", "family": "dipole layers between amorphous silica and largely crystalline hafnia", "design": {"dopant": "Zr", "codopant": "P", "share": 50}, "added_cations_1e14_per_cm2": {"P": 3.63, "Zr": 3.63}, "method": "Learned potentials made this structure. NEP89 quenched the two films, and PET-MAD relaxed them, and then, with every mass set to 25 u, melted the middle of the stack at 5000 K, held it at 3200 K for 4.5 ps, cooled it to 1400 K in 9 ps and then to 100 K, and relaxed it. r²SCAN at 500 eV (PAW, Γ point, dipole correction) then relaxed it for up to 12 steps, towards 0.12 eV/Å. Atoms tagged 0 stayed where the potentials put them, and those tagged 2 moved as one body. The undoped stacks' and crystalline oxides' values were calculated beforehand in the DFT code, with the same PAW files. A threshold shift is the vacuum step of a blank, which is the same stack with a layer of HfO₂, less this stack's. In trials with P alone, no chain of bonds joined the silica to the hafnia in 3 of 16 cells. The shift of such a cell is that of two separate faces with the oxide between them, and not of a bonded gate stack.", "check_against_measurements": "This method missed its check: for six elements, differences between mean shifts were 0.32 V off, where 0.25 was allowed and predicting no change gives 0.44. That supports a large change's direction, and not its size. The other quantities are unchecked. No measured shift was compared for P. No measured shift was compared for Zr.", "limits": "There is no silicon channel, gate metal or fixed charge, and the layer was put at the interface by hand. The potentials have no explicit long-range electrostatics. PET-MAD's energies favour large dipoles more than r²SCAN's do, so it probably exaggerates differences between layers. The slab's free faces can set its gap. The melt's height is fixed by an assumed volume for each oxide, which the added thickness mostly repeats.", "note": "This is one small glass. Its step scatters from glass to glass by 0.6 to 1.2 V, depending on the layer, so only the mean of many is a prediction. A state's shares are as the DFT code divides it among the atoms, and another division would give other shares.", "zero_of_the_shifts": "The blank only adds HfO₂ to HfO₂, which should shift nothing, yet its vacuum step lies 0.26 ± 0.05 V from that of the stack with no layer, for an unknown cause. So the zero of these shifts is unsure by about that much, and those from the blank were mostly more negative than the measured ones.", "threshold_shift_of_all_cells_V": {"mean": -0.347, "standard_error": 0.082, "cells": 127, "mean_from_the_stack_with_no_layer": -0.082}, "r2SCAN": {"vacuum_step_hafnia_less_silica_eV": -0.842, "slab_gap_eV": 4.265, "highest_filled_state_shares": {"Si": 0.0, "O": 0.96, "Hf": 0.04, "P": 0.0, "Zr": 0.0}, "lowest_empty_state_shares": {"Si": 0.0, "O": 0.35, "Hf": 0.33, "P": 0.01, "Zr": 0.32}, "threshold_shift_V": -1.075, "largest_force_left_eV_per_angstrom": 0.066, "dopants": {"P": {"effective_coordination_number": 3.94, "oxygen_bond_angstrom": 1.533, "share_of_its_oxygens_on_Si": 0.07, "share_of_its_oxygens_on_Hf": 0.6}, "Zr": {"effective_coordination_number": 5.0, "oxygen_bond_angstrom": 2.066, "share_of_its_oxygens_on_Si": 0.21, "share_of_its_oxygens_on_Hf": 0.58}}, "Si_O_Si_bridges": 45, "oxygens_on_one_Si": 6, "O_O_bonds": 0}, "structure_from_the_learned_potentials": {"cell_angstrom": [10.5, 10.5, 30.0], "elements": "Si Si O O Si O Si O O O O O Si O O O Si O O O O Si O O Si O O O O O Si O O O O O O Si O O Si O O O Si O O O O O O Si O Si O O O Si O Si Si O Si Si Si Si Si O Si O Si O O O O Hf O Hf O O Hf O O Hf Hf Hf O Hf Hf O Hf O O O O O O O O Hf Hf O O O Hf Hf O Hf O O O O O Hf O O Hf Hf O O O Hf O O O O O Hf O O O Hf Hf O O O O Hf Hf Hf O O O O P O O P P Zr O O Zr O O Zr O P O O O O O Zr O O O O O O", "tags": "11101100101010010100111100111001100011101110011100100000011110100000011022212222111112112111122221212221221222112112221111211121112221221121212111111111111111111111111111", "positions_angstrom": [[9.738, 7.59, 11.748], [10.166, 4.707, 11.415], [9.519, 7.729, 10.151], [8.092, 8.083, 7.937], [0.228, 2.901, 9.246], [8.292, 7.67, 12.417], [3.524, 4.917, 7.962], [3.116, 3.634, 7.018], [1.74, 9.978, 10.694], [4.098, 6.416, 5.471], [4.294, 3.092, 11.535], [0.769, 2.7, 6.042], [1.188, 10.014, 12.227], [2.774, 8.664, 6.441], [2.64, 6.227, 7.604], [7.577, 2.679, 9.798], [5.498, 5.743, 6.103], [0.394, 4.36, 9.978], [1.29, 6.825, 5.515], [4.812, 10.078, 6.035], [3.616, 8.261, 10.705], [4.5, 4.52, 10.768], [0.012, 6.169, 12.004], [4.006, 0.324, 11.138], [6.309, 0.128, 6.229], [5.06, 5.32, 7.61], [3.128, 7.412, 13.396], [4.004, 5.75, 11.668], [3.492, 4.496, 9.498], [6.863, 2.955, 7.672], [2.055, 2.389, 6.998], [5.274, 1.707, 9.588], [6.812, 6.324, 14.1], [10.346, 6.828, 7.856], [1.585, 2.335, 8.556], [8.13, 5.674, 8.95], [0.486, 0.888, 12.614], [7.188, 1.964, 13.265], [6.109, 1.321, 12.229], [6.619, 6.899, 6.047], [10.061, 2.031, 11.991], [10.205, 1.878, 10.375], [5.594, 7.753, 12.254], [3.594, 10.123, 8.47], [2.75, 7.057, 6.21], [8.56, 4.595, 11.21], [6.043, 4.742, 10.32], [7.263, 1.134, 14.689], [6.418, 1.572, 5.47], [9.166, 7.465, 5.615], [8.594, 1.766, 12.526], [3.431, 10.082, 6.864], [10.021, 4.987, 6.104], [7.791, 7.989, 6.33], [2.642, 0.963, 6.5], [6.151, 4.342, 5.496], [6.517, 0.387, 7.814], [4.054, 7.328, 12.023], [0.217, 8.731, 12.39], [3.281, 9.772, 10.128], [4.935, 1.641, 11.178], [9.66, 3.036, 8.025], [7.576, 4.373, 9.933], [9.029, 7.041, 8.776], [10.364, 6.546, 6.245], [6.956, 3.012, 6.039], [6.589, 1.735, 8.7], [8.534, 3.008, 5.643], [9.867, 3.431, 6.45], [9.672, 3.111, 15.788], [6.89, 7.661, 13.234], [7.341, 9.453, 5.776], [5.994, 7.38, 24.524], [8.386, 9.129, 22.517], [3.187, 0.38, 24.472], [3.492, 4.91, 17.151], [5.665, 2.13, 22.713], [9.803, 0.376, 23.002], [5.994, 0.38, 24.524], [3.137, 9.131, 22.515], [5.87, 10.173, 15.291], [7.448, 5.874, 16.697], [0.056, 1.883, 17.85], [3.714, 2.181, 20.312], [10.03, 2.11, 19.811], [7.138, 9.129, 24.102], [5.909, 8.494, 16.542], [6.99, 3.45, 18.631], [4.552, 7.38, 22.998], [7.088, 4.972, 20.039], [3.181, 9.073, 20.291], [1.705, 2.21, 19.83], [3.798, 7.219, 16.959], [5.665, 5.629, 22.712], [3.136, 2.131, 22.515], [0.745, 0.377, 24.528], [3.136, 5.633, 22.515], [0.092, 3.509, 12.424], [8.435, 3.881, 24.476], [5.172, 5.655, 19.963], [1.89, 5.627, 24.102], [5.994, 3.881, 24.526], [0.415, 9.128, 22.714], [9.519, 7.358, 20.926], [7.139, 5.629, 24.103], [1.89, 2.128, 24.102], [9.072, 4.003, 18.542], [7.139, 2.129, 24.103], [0.744, 3.878, 24.53], [3.185, 3.88, 24.47], [1.673, 7.824, 20.548], [4.354, 7.335, 20.861], [8.386, 2.131, 22.518], [9.09, 5.502, 20.188], [2.156, 3.411, 17.311], [3.186, 7.38, 24.474], [9.802, 7.378, 23.003], [4.553, 3.881, 22.998], [4.331, 0.282, 20.809], [9.708, 3.718, 20.96], [8.132, 1.604, 18.673], [2.016, 5.963, 20.598], [0.414, 5.628, 22.716], [4.251, 4.028, 20.903], [7.192, 9.542, 19.727], [5.912, 2.175, 19.805], [0.414, 2.128, 22.717], [5.983, 0.381, 18.938], [0.537, 5.367, 19.494], [2.078, 10.11, 18.993], [0.746, 7.378, 24.527], [1.891, 9.126, 24.101], [9.802, 3.877, 23.003], [7.085, 3.175, 16.632], [8.435, 7.38, 24.477], [8.435, 0.378, 24.475], [6.517, 0.471, 17.028], [9.025, 9.096, 20.062], [4.554, 0.381, 22.999], [2.058, 1.225, 17.854], [5.664, 9.131, 22.712], [5.179, 4.361, 18.296], [8.386, 5.632, 22.517], [3.222, 5.71, 19.081], [5.015, 7.961, 17.625], [2.282, 10.01, 13.514], [9.945, 5.936, 16.733], [8.66, 6.628, 17.143], [3.031, 0.079, 14.767], [8.494, 1.652, 16.54], [9.513, 10.358, 16.031], [3.96, 1.487, 18.398], [6.521, 4.691, 15.175], [1.972, 5.735, 15.97], [8.618, 6.938, 18.638], [2.427, 7.48, 15.276], [6.84, 3.473, 13.646], [9.959, 9.077, 16.695], [4.639, 4.74, 15.569], [4.548, 9.142, 18.551], [2.127, 0.789, 15.763], [3.641, 9.314, 15.451], [8.775, 8.038, 16.394], [0.178, 4.068, 17.14], [4.308, 0.844, 14.419], [9.994, 9.238, 18.217], [0.76, 8.527, 16.076], [9.805, 0.336, 20.735], [6.828, 9.026, 14.086], [5.736, 6.984, 18.514]]}, "structure_after_r2SCAN": {"cell_angstrom": [10.5, 10.5, 30.0], "elements": "Si Si O O Si O Si O O O O O Si O O O Si O O O O Si O O Si O O O O O Si O O O O O O Si O O Si O O O Si O O O O O O Si O Si O O O Si O Si Si O Si Si Si Si Si O Si O Si O O O O Hf O Hf O O Hf O O Hf Hf Hf O Hf Hf O Hf O O O O O O O O Hf Hf O O O Hf Hf O Hf O O O O O Hf O O Hf Hf O O O Hf O O O O O Hf O O O Hf Hf O O O O Hf Hf Hf O O O O P O O P P Zr O O Zr O O Zr O P O O O O O Zr O O O O O O", "tags": "11101100101010010100111100111001100011101110011100100000011110100000011022212222111112112111122221212221221222112112221111211121112221221121212111111111111111111111111111", "positions_angstrom": [[9.772, 7.53, 11.733], [10.172, 4.663, 11.404], [9.525, 7.712, 10.149], [8.092, 8.083, 7.937], [0.236, 2.894, 9.229], [8.364, 7.562, 12.458], [3.524, 4.917, 7.962], [3.116, 3.634, 7.018], [1.71, 9.895, 10.581], [4.098, 6.416, 5.471], [4.285, 3.025, 11.521], [0.769, 2.7, 6.042], [1.208, 9.949, 12.123], [2.774, 8.664, 6.441], [2.64, 6.227, 7.604], [7.58, 2.644, 9.794], [5.498, 5.743, 6.103], [0.4, 4.342, 9.969], [1.29, 6.825, 5.515], [4.812, 10.078, 6.035], [3.613, 8.199, 10.526], [4.498, 4.438, 10.729], [0.057, 6.118, 11.983], [3.962, 0.278, 11.08], [6.309, 0.128, 6.229], [5.06, 5.32, 7.61], [3.392, 7.472, 13.214], [3.984, 5.688, 11.578], [3.485, 4.419, 9.468], [6.863, 2.955, 7.672], [2.055, 2.389, 6.998], [5.22, 1.733, 9.508], [6.545, 6.251, 13.809], [10.346, 6.828, 7.856], [1.585, 2.335, 8.556], [8.13, 5.674, 8.95], [0.627, 0.868, 12.545], [7.239, 1.839, 13.029], [6.158, 1.195, 12.01], [6.619, 6.899, 6.047], [10.13, 1.958, 11.94], [10.247, 1.836, 10.328], [5.749, 7.623, 11.753], [3.594, 10.123, 8.47], [2.75, 7.057, 6.21], [8.569, 4.579, 11.189], [6.037, 4.681, 10.281], [7.238, 1.038, 14.454], [6.418, 1.572, 5.47], [9.166, 7.465, 5.615], [8.675, 1.552, 12.392], [3.431, 10.082, 6.864], [10.021, 4.987, 6.104], [7.791, 7.989, 6.33], [2.642, 0.963, 6.5], [6.151, 4.342, 5.496], [6.517, 0.387, 7.814], [4.17, 7.277, 11.784], [0.228, 8.69, 12.349], [3.261, 9.726, 10.06], [4.9, 1.584, 11.094], [9.66, 3.036, 8.025], [7.578, 4.351, 9.918], [9.029, 7.041, 8.776], [10.364, 6.546, 6.245], [6.956, 3.012, 6.039], [6.589, 1.735, 8.7], [8.534, 3.008, 5.643], [9.867, 3.431, 6.45], [9.62, 3.014, 15.437], [6.829, 7.575, 12.972], [7.341, 9.453, 5.776], [5.947, 7.237, 24.099], [8.339, 8.986, 22.092], [3.139, 0.236, 24.046], [3.465, 4.77, 16.73], [5.618, 1.987, 22.288], [9.756, 0.233, 22.577], [5.946, 0.237, 24.099], [3.09, 8.987, 22.09], [5.822, 10.131, 15.036], [7.472, 5.791, 16.258], [-0.015, 1.77, 17.488], [3.672, 2.054, 19.914], [9.964, 1.955, 19.459], [7.091, 8.986, 23.676], [6.009, 8.427, 16.237], [6.927, 3.328, 18.269], [4.505, 7.236, 22.572], [7.049, 4.851, 19.66], [3.134, 8.917, 19.883], [1.656, 2.07, 19.443], [3.927, 7.092, 16.558], [5.618, 5.486, 22.287], [3.089, 1.988, 22.09], [0.697, 0.233, 24.102], [3.089, 5.49, 22.09], [0.078, 3.451, 12.402], [8.387, 3.737, 24.051], [5.142, 5.543, 19.576], [1.843, 5.484, 23.677], [5.946, 3.738, 24.101], [0.368, 8.985, 22.289], [9.499, 7.205, 20.504], [7.092, 5.486, 23.677], [1.842, 1.984, 23.677], [8.986, 3.931, 18.113], [7.092, 1.985, 23.678], [0.697, 3.734, 24.105], [3.138, 3.736, 24.045], [1.649, 7.635, 20.129], [4.333, 7.219, 20.45], [8.339, 1.987, 22.093], [9.042, 5.373, 19.746], [2.093, 3.331, 16.943], [3.139, 7.237, 24.048], [9.755, 7.234, 22.577], [4.506, 3.737, 22.573], [4.305, 0.133, 20.388], [9.675, 3.605, 20.539], [8.124, 1.524, 18.387], [1.969, 5.775, 20.153], [0.367, 5.484, 22.29], [4.175, 3.911, 20.482], [7.189, 9.409, 19.37], [5.841, 2.055, 19.442], [0.366, 1.985, 22.292], [5.934, 0.232, 18.649], [0.502, 5.198, 19.016], [2.053, 9.963, 18.582], [0.699, 7.234, 24.102], [1.844, 8.983, 23.676], [9.755, 3.734, 22.578], [7.061, 3.06, 16.288], [8.388, 7.237, 24.052], [8.388, 0.235, 24.05], [6.495, 0.398, 16.772], [9.015, 8.941, 19.65], [4.506, 0.238, 22.574], [1.991, 1.122, 17.518], [5.617, 8.987, 22.286], [5.154, 4.27, 17.903], [8.339, 5.488, 22.092], [3.201, 5.621, 18.657], [5.101, 7.844, 17.274], [2.34, 9.849, 13.347], [9.974, 5.849, 16.292], [8.686, 6.54, 16.699], [3.035, 0.078, 14.543], [8.507, 1.557, 16.245], [9.489, 10.277, 15.601], [3.897, 1.386, 18.002], [6.489, 4.551, 14.835], [2.039, 5.726, 15.576], [8.641, 6.847, 18.197], [2.51, 7.49, 15.0], [6.938, 3.377, 13.308], [9.946, 9.012, 16.282], [4.604, 4.418, 15.185], [4.547, 8.994, 18.193], [2.056, 0.812, 15.423], [3.658, 9.39, 15.348], [8.797, 7.946, 15.948], [0.127, 3.979, 16.793], [4.286, 0.843, 14.139], [9.935, 9.187, 17.802], [0.778, 8.489, 15.735], [9.799, 0.17, 20.346], [6.599, 8.972, 13.73], [5.806, 6.868, 18.172]]}, "run_times": ["melt and quench of 2 cells with the learned potential PET-MAD, 64 runs (170 atoms): 2,089 to 5,265 s each on 4 vCPUs (AMD EPYC, Intel Xeon).", "r²SCAN relaxation, 128 runs (170 atoms): 126 to 1,198 s each on 16 vCPUs (AMD EPYC, Intel Xeon).", "HSE06 single point, 4 runs (170 atoms): 763 to 935 s each on 16 vCPUs (Intel Xeon)."]}